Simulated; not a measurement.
{"formula": "Ru2O5", "space_group": "C2/c", "property": "surface energy and work function", "of": {"face": "(0 0 1)", "termination": "O, with O at 0.50 Å and Ru at 0.93 Å beneath it as cut"}, "method": {"name": "r²SCAN on a slab", "program": "dft", "known_error": "In our r²SCAN tests on four faces of Fe and Ni, work functions were 0.25 to 1.0 eV too low, and Fe's mean surface energy matched measurement; other magnets' are untested."}, "notes": ["The slab was started in the crystal's magnetic order, and no other was tried at the face.", "The surface stress is rough: in our test on one face of a metal, it went from 0.8 to 1.9 N/m with the mesh and the thickness.", "The moments are sizes, for each element's outermost atoms, however deep those lie. Each is within a sphere whose radius is about 0.4 of its atom's shortest bond, so a change in that bond at the face changes the value by that alone.", "The cut breaks 13.9 Ru–O (1.84 to 2.01 Å) bonds per nm², for the two new faces together.", "The slab is bare and stoichiometric. A learned potential (PET-OMat) chose its cut and starting positions, from which r²SCAN relaxed it. A reconstruction may have been missed, and no other thickness was tried.", "The remaining notes are on the crystal's structure and ground state.", "Without a U, r²SCAN can turn an insulating oxide or halide with moments into a metal.", "r²SCAN can give a metal moments that are too large, or that the real one lacks, and can choose the wrong order."], "caution": "Some of these results are doubtful; see the notes after them.", "values": {"surface_energy_J_per_m2": 1.38, "work_function_eV": 6.44, "tensile_surface_stress_averaged_over_directions_N_per_m": -0.7, "outer_atoms_move_out_from_slab_middle_A": {"O": 0.59}, "moment_within_spheres_of_topmost_atoms_μB": {"Ru": 0.3}, "their_moment_within_spheres_in_the_crystal_μB": {"Ru": 0.96}}, "structure": {"cell": {"a": 12.233, "b": 4.71, "c": 5.26, "beta": 102.38}, "sites": [["Ru", "8f", 0.1407, 0.2443, 0.2817], ["O", "4e", 0, 0.413, 0.25], ["O", "8f", 0.1019, 0.0674, 0.9633], ["O", "8f", 0.201, 0.4179, 0.6335]], "relaxed_in": "r²SCAN", "starting_structure": "a calculated one from the Alexandria database", "slab": {"atoms": 28, "thickness_A": 10.3, "surface_cell": {"a": 4.71, "b": 6.55, "gamma": 68.9}}}, "ground_state": {"method": "r²SCAN", "program": "dft", "energy_above_hull_meV_per_atom": 0, "magnetic_order": "antiferromagnetic"}, "notes_on_the_results": {"notes": ["Relaxing moves O atoms by up to 1.2 Å, so the values are of a face that has rearranged, and may no longer end as it was cut.", "Another cut of this face gives 1.43 J/m².", "The remaining notes are on the crystal's structure and ground state.", "The ground state leaves out spin–orbit coupling, which is strong on Ru, and can change or remove the moments, and with them the order and any gap."]}, "run_times": {"this_property": ["The learned potential PET-OMat, first guess at the structure, which DFT may not use (14 atoms): 12 s on 4 vCPUs (Intel Xeon).", "The learned potential PET-OMat, screening and relaxations of candidate slabs, 4 runs: from 68 s (at most 96 atoms, 1 face) to 7.3 min (at most 96 atoms, 13 faces) on 16 vCPUs (AMD EPYC), summing to 16 min.", "r²SCAN relaxation in a fixed cell (42 atoms, 40 k-points, spin-polarised, cell with vacuum, 7 steps): 1.7 min on 16 vCPUs (AMD EPYC).", "r²SCAN relaxation in a fixed cell (28 atoms, 56 k-points, spin-polarised, cell with vacuum, 6 steps): 5 s on one H100 GPU.", "r²SCAN single point, 2 runs (spin-polarised): 93 s (14 atoms, 1,440 k-points) and 2.4 min (42 atoms, 96 k-points, cell with vacuum) on 16 vCPUs.", "r²SCAN relaxation in a fixed cell, 6 runs (28 atoms, spin-polarised, cell with vacuum): from 62 s (56 k-points, 6 steps) to 99 s (48 k-points, 9 steps) on 16 vCPUs (AMD EPYC), summing to 8.4 min.", "r²SCAN single point, 6 runs (spin-polarised): from 71 s (14 atoms, 1,404 k-points) to 1.7 min (28 atoms, 108 k-points, cell with vacuum) on 16 vCPUs (AMD EPYC), summing to 8.5 min.", "Together these used 10 vCPU-hours and 5 s of an H100.", "These runs were for 5 cuts of its faces together."]}}